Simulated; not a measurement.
{"formula": "YMnO3", "space_group": "P2_1/c", "property": "band gap", "method": {"name": "HSE06, without phonons or spin–orbit coupling", "program": "dft", "known_error": "In our tests on 44 magnetic insulators of 3d metals, HSE06 missed the measured gap, mostly an edge of absorption, by 0.7 eV on average, and was usually too wide."}, "notes": ["Whether the gap is direct is judged in the zone of the magnetic cell, which is twice as large as the crystal's primitive cell and folds its bands.", "Excitations within a partly filled d shell can absorb light far below this gap.", "The remaining notes are on the crystal's structure and ground state.", "r²SCAN+U can choose the wrong magnetic order, or give one to a crystal that really has none."], "values": {"band_gap_eV": 3.14, "gap_type": "indirect", "least_direct_gap_eV": 3.19, "sizes_of_the_largest_moments_within_atomic_spheres_μB": {"Mn": 3.3}}, "measured": ["Measured on YMnO3 (hexagonal, P63cm): optical gap 1.28 eV (single crystal, 298 K, absorption edge).", "Measured on YMnO3 (P63cm): optical gap 1.35 eV (powder, absorption edge).", "Measured on YMnO3 (hexagonal ferroelectric, P63cm): ordered moment 3.09 μB (for Mn, 1.5 K, neutron powder diffraction).", "Measured on YMnO3 (hexagonal, P63cm): ordered moment 3.3 μB (for Mn, 10 K, neutron powder diffraction).", "Measured on YMnO3 (hexagonal, P63cm): ordered moment 2.9 μB (for Mn, 30 K, neutron powder diffraction)."], "structure": {"cell": {"a": 5.607, "b": 6.613, "c": 6.83, "beta": 91.38}, "sites": [["Y", "4e", 0.153, 0.1563, 0.331], ["Mn", "4e", 0.388, 0.6989, 0.4319], ["O", "4e", 0.0846, 0.6698, 0.879], ["O", "4e", 0.2923, 0.0984, 0.0247], ["O", "4e", 0.4327, 0.6353, 0.1616]], "relaxed_in": "r²SCAN+U (U = 1.7 eV on Mn)", "starting_structure": "a calculated one from the Alexandria database"}, "ground_state": {"method": "r²SCAN+U", "program": "dft", "energy_above_hull_meV_per_atom": 88, "band_gap_eV": 1.79, "magnetic_order": "antiferromagnetic"}, "notes_on_the_results": {"notes": ["The remaining notes are on the crystal's structure and ground state.", "The crystal lies 88 meV per atom above another structure of this formula, a measured one (COD 2011820) in space group P6_3cm."]}, "run_times": {"this_property": ["HSE06 single point with band energies (40 atoms, 18 k-points, bands at 7 k-points, spin-polarised): 79 s on 32 vCPUs (Intel Xeon)."]}}